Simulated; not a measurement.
{"formula": "Sr2ScSbO6", "space_group": "P2_1/c", "property": "dielectric response", "method": {"name": "r²SCAN perturbation theory, at 0 K", "program": "dft", "known_error": "In our tests against measurements, in r²SCAN, electronic permittivities under 5, in transition metals' compounds, were typically 10% off (4 crystals), and static ones under 20 were 4% off (85, mostly measured at room temperature)."}, "notes": ["The indices and the reflectance, at normal incidence, hold well below the gap and above the vibrations, and the polarisability is by Clausius and Mossotti's relation. A single permittivity is a mean over directions, and the single index and the reflectance follow from the mean electronic permittivity. The principal indices are listed lowest first, and the birefringence is their spread.", "Tensors have x along a and y in the plane of a and b, and a Born tensor is that of the atom at its site's listed position, with a row for each direction of the field. An element's sites are numbered in the structure's order.", "The listed frequencies are harmonic, at Γ and transverse, with each degenerate set given once. Stability away from Γ wasn't calculated.", "The values leave out spin–orbit coupling.", "The remaining notes are on the crystal's structure and ground state.", "The gap in r²SCAN is typically 20 to 30% too narrow, by our tests."], "values": {"static_permittivity": 19.4, "electronic_permittivity": 3.9, "ionic_permittivity": 15.5, "refractive_index": 1.97, "principal_refractive_indices": [1.971, 1.971, 1.98], "birefringence": 0.009, "reflectance_below_the_gap": 0.107, "electronic_polarisability_Å3_per_formula_unit": 15.3, "static_permittivity_tensor": [[17.6, 0, 0], [0, 21.3, 0], [0, 0, 19.3]], "electronic_permittivity_tensor": [[3.92, 0, 0], [0, 3.88, 0], [0, 0, 3.89]], "born_charges_e": [{"site": "Sr", "mean": 2.5, "tensor": [[2.55, -0.08, 0], [-0.08, 2.48, 0], [0, 0, 2.47]]}, {"site": "Sc", "mean": 4.27, "tensor": [[4.31, -0.15, 0.28], [0.11, 4.24, 0.03], [-0.22, 0.04, 4.27]]}, {"site": "Sb", "mean": 5.0, "tensor": [[5.0, -0.12, -0.23], [0.09, 5.0, -0.03], [0.17, -0.04, 5.01]]}, {"site": "O1", "mean": -2.38, "tensor": [[-1.91, -0.01, 0], [-0.04, -1.8, 0], [0.03, -0.01, -3.42]]}, {"site": "O2", "mean": -2.38, "tensor": [[-2.64, 0.79, -0.02], [0.79, -2.67, 0.05], [-0.01, 0.02, -1.85]]}, {"site": "O3", "mean": -2.38, "tensor": [[-2.66, -0.77, 0], [-0.81, -2.63, 0], [0, 0.03, -1.84]]}], "infrared_active_frequencies_cm-1": [96, 104, 117, 135, 139, 147, 148, 159, 183, 241, 242, 258, 259, 275, 282, 285, 294, 295, 301, 302, 322, 355, 360, 364, 405, 418, 490, 617, 619, 624, 628, 629, 636], "permittivity_that_each_adds": [0.09, 0.27, 0.98, 1.1, 2.03, 0.09, 1.3, 1.52, 0.0, 0.04, 0.01, 0.24, 0.1, 0.82, 1.15, 0.32, 0.97, 1.27, 1.24, 0.28, 0.1, 0.03, 0.21, 0.26, 0.0, 0.0, 0.0, 0.0, 0.0, 0.36, 0.34, 0.0, 0.32], "other_optical_frequencies_cm-1": [71, 90, 98, 111, 116, 136, 140, 160, 167, 204, 242, 277, 330, 358, 399, 409, 417, 443, 563, 563, 566, 725, 760, 778], "highest_polar_longitudinal_frequency_cm-1": 757}, "measured": ["Measured on Sr2ScSbO6 (tetragonal): static permittivity 12.5 (at 1 MHz)."], "structure": {"cell": {"a": 5.7, "b": 5.689, "c": 9.848, "beta": 125.3}, "sites": [["Sr", "4e", 0.254, 0.0167, 0.7503], ["Sc", "2a", 0, 0, 0], ["Sb", "2d", 0.5, 0, 0.5], ["O", "4e", 0.2001, 0.0074, 0.2568], ["O", "4e", 0.2641, 0.7212, 0.0296], ["O", "4e", 0.3098, 0.2333, 0.0297]], "relaxed_in": "r²SCAN", "starting_structure": "a calculated one from the Materials Project"}, "ground_state": {"method": "r²SCAN", "program": "dft", "energy_above_hull_meV_per_atom": 0, "magnetic_order": "none"}, "notes_on_the_results": {"notes": ["Of the 15.5 that the ions add to the mean permittivity, 2.03 comes from the vibration at 139 cm⁻¹ (kinetic energy 56% Sr, 21% O and 21% Sb), 1.52 from that at 159 cm⁻¹ (58% Sr, 19% O and 19% Sb) and 1.30 from that at 148 cm⁻¹ (39% Sr, 34% Sb and 19% O). The lowest vibration that adds 0.1 or more is at 104 cm⁻¹ (88% Sr), and adds 0.27. The polar vibrations' mean frequency, weighted by what each adds and taken over inverse squares, is 181 cm⁻¹.", "The lowest optical vibration's kinetic energy is 54% Sr and 46% O, and the highest one's 100% O.", "The structure's symmetry forbids piezoelectricity."]}, "run_times": {"this_property": ["r²SCAN DFPT Γ-point phonons, permittivity and Born charges with their ground state (20 atoms, 36 k-points, further k-points of its own for the field's response): 43 s on 16 vCPUs (AMD EPYC)."]}}